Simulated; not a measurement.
{"formula": "Dy3GaO6", "space_group": "Cmc2_1", "property": "electric field gradients and quadrupole couplings", "method": {"name": "r²SCAN", "program": "our DFT code", "known_error": "In our tests on 74 crystals, 83 quadrupole couplings of various elements lay typically 10% from the measured ones, and within 25% four times in five, though small ones can be far off."}, "notes": ["The gradients are for atoms at rest. Vzz is the tensor's principal value of largest size. A coupling is the size of eQVzz/h, for the isotope's tabulated quadrupole moment Q (Stone, IAEA, INDC(NDS)-0833, 2021). A site's number counts its element's sites in the structure's order.", "Any hyperfine field from the 4f moments of Dy is left out.", "The remaining notes are on the crystal's structure and ground state.", "Dy is calculated as trivalent, with its 4f electrons held in the core, so their moment and levels are left out. Its PAW file is pslibrary's, regenerated with an added f projector that was set by agreement with VASP.", "The gap in r²SCAN is usually too narrow, but the 4f levels that are left out, above all Pr's and Tb's, can really lie inside a wide gap, and make the real one narrower still."], "caution": "Some of these results are doubtful; see the notes after them.", "values": {"sites": {"Dy1": {"Vzz_1e21_V_per_m2": null}, "Dy2": {"Vzz_1e21_V_per_m2": null}, "Ga": {"Vzz_1e21_V_per_m2": -4.68, "asymmetry": 0.27, "Vzz_axis": "towards a neighbouring O", "isotope": "69Ga", "quadrupole_coupling_size_MHz": 19.4, "highest_NQR_line_MHz": 9.79}, "O1": {"Vzz_1e21_V_per_m2": 7.94, "asymmetry": 0.08, "isotope": "17O", "quadrupole_coupling_size_MHz": 4.92, "highest_NQR_line_MHz": 1.47}, "O2": {"Vzz_1e21_V_per_m2": 4.22, "asymmetry": 0.17, "isotope": "17O", "quadrupole_coupling_size_MHz": 2.61, "highest_NQR_line_MHz": 0.779}, "O3": {"Vzz_1e21_V_per_m2": -1.35, "asymmetry": 0.43, "isotope": "17O", "quadrupole_coupling_size_MHz": 0.837, "highest_NQR_line_MHz": 0.243}, "O4": {"Vzz_1e21_V_per_m2": 5.36, "asymmetry": 0.2, "isotope": "17O", "quadrupole_coupling_size_MHz": 3.32, "highest_NQR_line_MHz": 0.988}}}, "structure": {"cell": {"a": 8.828, "b": 11.065, "c": 5.399}, "sites": [["Dy", "4a", 0, 0.1023, 0], ["Dy", "8b", 0.1929, 0.3948, 0.0479], ["Ga", "4a", 0, 0.3069, 0.5787], ["O", "4a", 0, 0.284, 0.2423], ["O", "4a", 0, 0.4611, 0.7208], ["O", "8b", 0.1603, 0.0163, 0.2748], ["O", "8b", 0.158, 0.2365, 0.7567]], "relaxed_in": "r²SCAN", "starting_structure": "a measured one from the Crystallography Open Database"}, "ground_state": {"method": "r²SCAN", "program": "our DFT code", "energy_above_hull_meV_per_atom": 0, "magnetic_order_without_4f_moments": "none"}, "notes_on_the_results": {"notes": ["In 10²¹ V/m², Vzz comes out as −4.09 (asymmetry 0.45) at Dy1 and −16.8 (asymmetry 0.70) at Dy2. That isn't given as a value, since the 4f electrons are frozen as a round shell, which leaves out their own gradient.", "By Löwdin's projections, Ga's p orbital along the axis of Vzz holds 0.48 electrons, and the two across it 0.44 each on average. These counts move charge from anions to cations, so they compare only between sites with like neighbours, and to about 0.03 electron. In our tests an imbalance of under 0.2 electron followed the gradient poorly."]}, "run_times": {"this_property": ["Our DFT code, r²SCAN single point with electric field gradients (20 atoms, 180 k-points): 33 s on 4 vCPUs (AMD EPYC).", "Our DFT code, r²SCAN single point (20 atoms, 180 k-points): 48 s on 4 vCPUs (AMD EPYC).", "Together these used 5.4 vCPU-minutes."]}}